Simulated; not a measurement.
{"formula": "BaCa4Au5", "space_group": "P4/mmm", "property": "Mössbauer parameters", "of": {"nucleus": "197Au"}, "method": {"name": "r²SCAN", "program": "dft", "known_error": "Those of linear gold(I) were 11 to 38% too small, and those of square-planar gold(III) up to 1.9 mm/s off, most of all where the measured one is near zero."}, "notes": ["Spin–orbit coupling is left out, which can move the gradients at and beside Au. In our tests it moved some heavy elements' by next to nothing, and Bi's in Bi₂Se₃ by over half.", "The line was fitted to shifts from −1.47 to +2.45 mm/s, so one outside that range may be further off."], "caution": "Some of these results are doubtful; see the notes after them.", "structure": {"cell": {"a": 3.696, "c": 18.242}, "sites": [["Ba", "1a", 0, 0, 0], ["Ca", "2g", 0, 0, 0.2119], ["Ca", "2g", 0, 0, 0.4042], ["Au", "1d", 0.5, 0.5, 0.5], ["Au", "2h", 0.5, 0.5, 0.1219], ["Au", "2h", 0.5, 0.5, 0.3072]], "relaxed_in": "r²SCAN", "starting_structure": "a calculated one from the Alexandria database"}, "values": {"sites": {"Au1": {"isomer_shift_mm_per_s": null, "quadrupole_splitting_mm_per_s": -0.1, "Vzz_1e21_V_per_m2": -0.92, "asymmetry": 0, "Vzz_axis": "along c (towards a neighbouring Au)"}, "Au2": {"isomer_shift_mm_per_s": null, "quadrupole_splitting_mm_per_s": -0.16, "Vzz_1e21_V_per_m2": -1.48, "asymmetry": 0, "Vzz_axis": "along c (towards a neighbouring Au)"}, "Au3": {"isomer_shift_mm_per_s": null, "quadrupole_splitting_mm_per_s": -0.14, "Vzz_1e21_V_per_m2": -1.33, "asymmetry": 0, "Vzz_axis": "along c (towards a neighbouring Au)"}}}, "ground_state": {"method": "r²SCAN", "program": "dft", "energy_above_hull_meV_per_atom": 48, "magnetic_order": "none"}, "notes_on_the_results": {"notes": ["The parameters are for atoms at rest. Velocities are for the γ ray of 77.3 keV. The splitting has the sign of eQVzz, for the ground level's tabulated quadrupole moment Q of +547 mb (Stone, IAEA, INDC(NDS)-0833, 2021). A site's number counts its element's sites in the structure's order.", "At Au1 the isomer shift comes out as +6.29 mm/s.", "At Au1, a coarser mesh of k-points changes the quadrupole splitting by 0.01 mm/s.", "At Au2 the isomer shift comes out as +7.06 mm/s.", "At Au2, a coarser mesh of k-points changes the quadrupole splitting by 0.02 mm/s.", "At Au3 the isomer shift comes out as +6.26 mm/s.", "By Löwdin's projections in the DFT code, Au1's d orbitals hold 9.71 electrons, and dxy + dx²−y² − (dxz + dyz)/2 − dz² is 0.00, with z along the axis of Vzz; Au2's d orbitals hold 9.71 electrons, and dxy + dx²−y² − (dxz + dyz)/2 − dz² is +0.01, with z along the axis of Vzz; Au3's d orbitals hold 9.71 electrons, and dxy + dx²−y² − (dxz + dyz)/2 − dz² is 0.00, with z along the axis of Vzz. These counts move charge from anions to cations, so they compare only between sites with like neighbours, and to about 0.03 electron. A positive imbalance makes Vzz more positive, but uneven p orbitals, which aren't counted, often outweigh it.", "The isomer shift is against a source in Pt, from the density at the nucleus by a straight line that is fitted to the measured shifts of 12 sites. It misses those by nearly a fifth of their range, so the shift isn't given as a value."]}, "run_times": {"this_property": ["r²SCAN single point with electric field gradients (10 atoms, 1,536 k-points): 2.3 min on 4 vCPUs (Intel Xeon).", "r²SCAN single point with electric field gradients on a coarser k-mesh as a check (10 atoms, 864 k-points): 54 s on 4 vCPUs (Intel Xeon).", "r²SCAN single point (10 atoms, 507 k-points): 28 s on 4 vCPUs (AMD EPYC).", "Together these used 15 vCPU-minutes."]}}